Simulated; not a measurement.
{"film": "amorphous SiBCN with 8% H", "guest": "La", "charge": "+1", "method": "Plane-wave PAW DFT in our DFT code, at Γ, in fixed periodic cells with one added atom of the guest. Many starts were proposed by a learned potential, and r²SCAN found every structure here, with a cutoff of 330 eV, coarse grids and a held total spin. Energies are single points at those structures, with a free spin and the program's search for lower electronic states, in r²SCAN, r²SCAN+rVV10 and PBEsol at 570 eV, and in HSE06 and DD-PBE0 at 510 eV. (The cutoffs are smooth, and the program's warnings quote their upper ends, 10% higher.) Another method may prefer another site, spin or path than r²SCAN's. DD-PBE0 is PBE0 with 1/ε∞ of exact exchange, here 0.27. A full shell with a wide gap was tested for a magnetic state only in r²SCAN. There is no spin–orbit coupling, and no thermal or zero-point term. A cell's highest filled and lowest empty Kohn–Sham levels are given where they lie at the guest, shifted for its images, which can put them outside the gap.", "cells": "The film is modelled by 5 periodic cells, with no surface, which were chosen from 12 for a low energy and a wide gap. Each was built from chosen groups, with no dangling bond, by Wooten, Winer and Weaire's bond switching on our own rough springs, at a chosen 2.3 g/cm³, so its chemistry is assumed, and a deposited film has more defects. The learned potential PET-MAD-S 1.6 then relaxed each, with or without a brief anneal, and kept whichever of 20 or more local disturbances lowered it, and r²SCAN+rVV10 relaxed it to zero stress. This record uses 3 of them. Once relaxed, the first has a threefold Si, a twofold B and two threefold C, and the second a twofold N.", "check_against_measurements": "This film and charge haven't been checked. In the method's main check, which it missed, singly charged ions' barriers in SiO₂ and As₂Se₃ were about a quarter too low. Six looser comparisons were from 56% too low to 31% too high, and four disputed or doubtful measurements were missed by factors of 2 to 9.", "known_errors": "Cells' barriers scatter by a median 21% of their mean. A missed chain leaves a barrier too high, and a missed site too low. Searched twice as hard from another seed, 11 barriers under 2.8 eV moved by a mean of 7% (37% at worst). Higher ones are usually too high: 11 moved by a mean of 12% (39% at worst), mostly downwards. The RPA, at r²SCAN's structures, differed from 113 full shells' barriers by a mean of 4%, and VASP's r²SCAN from 14 barriers by 1%. In cells four times as large, 9 barriers at charge +1 moved by a mean of 1.4%, and 3 other saddles weren't found again. Real films have rarer and deeper traps, and other defects, than a few small cells do.", "film_alone": {"atoms_in_a_cell": {"Si": 28, "B": 24, "N": 54, "C": 8, "H": 10}, "density_g_per_cm3": 2.4, "r²SCAN_permittivity_at_Γ_as_a_median_of_three_cells": {"static": 6.78, "optical": 3.76}, "gap_at_Γ_eV": {"r²SCAN": 2.57, "r²SCAN+rVV10": 2.55, "PBEsol": 2.1, "HSE06": 3.32, "DD-PBE0": 4.23}, "flaws_summed_over_these_cells": {"Si with 3 bonds": 1, "Si with 5 bonds": 1, "B with 2 bonds": 1, "N with 4 bonds": 4, "C with 3 bonds": 2, "N with 2 bonds": 1, "B with 4 bonds": 2}}, "definitions": "A cell's barrier is the highest top on the lowest chain of hops found that takes the guest from its lowest site to a site at least 10 Å away, and counts from the lowest site. The search, in r²SCAN, pulled the guest from the low sites in many directions, ran elastic bands between some of them, converged the saddles that mattered, and relaxed to both sides of each. The other methods were run only at the first site and r²SCAN's one or two highest tops, so they can miss their own highest. It's that atom's own barrier, with no field and no other defect. The charge is the whole cell's, and the barrier has no correction for its images. The film's strain energy is that of its atoms as they stand, with the guest taken away, over the untouched film. Its lasting change compares the last site with the first, each emptied and relaxed. Two of the film's atoms count as bonded up to 0.33 Å over their covalent radii's sum, unless both are Si, Ge, B or P and they share two or more N, O or C neighbours. A bond is listed as broken or made only if their distance also changes by over 0.5 Å, and a metal's contacts with metals, Si or Ge aren't listed.", "this_charge's_mean_energy_over_the_stablest_at_mid-gap_eV": {"r²SCAN": 0.0, "HSE06": 0.0}, "mean_barrier_eV": {"r²SCAN": 3.13, "r²SCAN+rVV10": 3.12, "PBEsol": 3.05, "HSE06": 3.3, "DD-PBE0": 3.34}, "methods_spread_percent_of_r²SCAN's": 9, "methods_agree_on_the_cells'_order": true, "rates": {"about": "log₁₀ of the rate a second of such a move, from each method's mean barrier, with an assumed prefactor of 10¹³ a second, no field, and the film and the charge unchanged. An error of 0.2 eV is 1.5 powers of ten at 400 °C.", "100 °C": {"r²SCAN": -29.3, "r²SCAN+rVV10": -29.1, "PBEsol": -28.2, "HSE06": -31.6, "DD-PBE0": -32.1, "r²SCAN's_slowest_and_fastest_cells": [-41.8, -19.9]}, "400 °C": {"r²SCAN": -10.4, "r²SCAN+rVV10": -10.4, "PBEsol": -9.8, "HSE06": -11.7, "DD-PBE0": -12.0, "r²SCAN's_slowest_and_fastest_cells": [-17.4, -5.2]}}, "by_cell": {"cell 1": {"search": "7 paths that a learned potential proposed, 555 pulls (176 of them drawing together atoms of the film that had lost a bond) and 21 bands met 225 sites and 57 converged saddles, in 30,389 force calls, of which the last 7,797 gained little or nothing.", "barrier_eV": {"r²SCAN": 2.9, "r²SCAN+rVV10": 2.84, "PBEsol": 2.63, "HSE06": 3.09, "DD-PBE0": 3.13, "r²SCAN in VASP 6.6.1": 2.89}, "r²SCAN": {"lowest_site": {"film's_bonds_changed": {"broken": {"Si–C": 1, "Si–N": 1, "B–C": 2}, "made": {"Si–C": 2, "B–N": 3}}, "neighbours_Å": "N 2.61, N 2.68, N 2.85, Si 2.86, N 2.91, N 2.95, C 3.08", "guest's_Bader_charge_e": 1.85, "cell's_moment_μB": 0, "lowest_empty_level": {"over_the_film's_valence_edge_eV": 2.07, "share_on_the_guest": 0.44}, "film's_strain_energy_eV": 1.65, "atoms_within_3.6_Å_of_the_guest_xyz": "N -2.37 -1.02 -0.38; N 0.53 -1.25 2.31; N 2.09 0.22 -1.93; Si 0.89 -1.20 -2.44; N 2.71 -0.07 1.07; N -2.19 0.41 1.93; B -2.69 0.08 -1.27; H -2.24 -1.95 -0.76; C 1.65 -2.59 0.15; B -2.56 1.58 1.02; Si 2.17 -1.69 1.64; C -2.88 1.35 -0.45; Si 3.27 0.16 -0.60; Si -3.01 -1.05 1.27; B 0.73 -0.35 3.45"}, "highest_top": {"distance_from_the_lowest_site_Å": 8.9, "film's_bonds_changed_since_then": {"broken": {"B–N": 1}, "made": {"B–C": 1}}, "neighbours_Å": "N 2.47, N 2.53, N 2.59, N 2.86, N 3.06", "guest's_Bader_charge_e": 2.07, "cell's_moment_μB": 0, "lowest_empty_level": {"over_the_film's_valence_edge_eV": 1.17, "share_on_the_guest": 0.86}, "film's_strain_energy_eV": 4.05, "atoms_within_3.6_Å_of_the_guest_xyz": "N 1.30 -1.04 -1.83; N 2.16 1.10 0.72; N -1.40 -1.21 -1.81; H 2.28 0.21 1.23; N -2.84 -0.09 -0.29; B -2.41 -1.44 -0.75; N 1.93 -2.27 0.73; B -2.69 1.21 -0.95; Si 0.02 -2.10 -2.29; N -1.97 1.25 -2.18; B -1.71 -0.09 -2.73; B 2.06 0.12 -2.58; H 0.18 2.61 2.02; B 3.19 1.01 -0.40; N 1.58 1.42 -2.62; Si 2.58 -1.99 -0.91"}, "hops": [{"top_eV": 2.0, "neighbours_at_the_top_Å": "N 2.36, C 2.58, N 2.74, Si 2.80, N 2.86", "next_site_eV": 0.76, "neighbours_there_Å": "N 2.47, C 2.69, N 2.76, Si 2.94, N 3.05, N 3.25", "guest_moves_Å": 3.1, "film's_largest_move_Å": 1.1}, {"top_eV": 1.9, "neighbours_at_the_top_Å": "N 2.27, N 2.67, N 2.78, N 3.12", "next_site_eV": 1.65, "neighbours_there_Å": "N 2.52, N 2.54, N 2.62, N 2.67, N 3.09", "guest_moves_Å": 3.8, "film's_largest_move_Å": 1.3, "lesser_sites_passed": 1}, {"top_eV": 2.13, "top_is": "the highest point of a pull or a band, as no saddle converged", "neighbours_at_the_top_Å": "N 2.46, N 2.75, N 2.78, B 2.85, N 2.85, B 2.87", "next_site_eV": 1.41, "neighbours_there_Å": "N 2.27, N 2.59, N 2.78, N 2.99, C 3.06, N 3.07, B 3.09", "guest_moves_Å": 1.7, "film's_largest_move_Å": 0.8}, {"top_eV": 2.9, "neighbours_at_the_top_Å": "N 2.47, N 2.53, N 2.59, N 2.86, N 3.06", "next_site_eV": 0.17, "neighbours_there_Å": "N 2.62, N 2.66, Si 2.87, N 2.89, N 2.92, N 2.96, C 3.08", "guest_moves_Å": 6.9, "film's_largest_move_Å": 0.8}], "film's_bonds_changed_at_the_end": {"broken": {"B–N": 1}, "made": {"B–C": 1}}, "lasting_change_in_the_film_eV": 0.05}}, "cell 2": {"search": "12 paths that a learned potential proposed, 436 pulls (128 of them drawing together atoms of the film that had lost a bond) and 11 bands met 110 sites and 52 converged saddles, in 18,105 force calls, of which the last 3,959 gained little or nothing.", "barrier_eV": {"r²SCAN": 2.43, "r²SCAN+rVV10": 2.49, "PBEsol": 2.42, "HSE06": 2.36, "DD-PBE0": 2.37}, "r²SCAN": {"lowest_site": {"film's_bonds_changed": {"broken": {"Si–N": 3, "B–C": 1, "B–N": 2, "N–H": 1}, "made": {"Si–N": 2, "Si–B": 1, "B–N": 3, "N–H": 1}}, "neighbours_Å": "N 2.27, N 2.42, N 2.62, B 2.79, N 2.83, N 2.98", "guest's_Bader_charge_e": 2.06, "cell's_moment_μB": 0, "film's_strain_energy_eV": 1.43, "atoms_within_3.6_Å_of_the_guest_xyz": "N -0.11 -2.24 0.35; N -1.37 1.26 -1.54; N 1.53 1.79 -1.16; B -1.81 0.28 2.11; N 1.31 -0.27 2.49; B 2.00 2.10 0.17; N -2.67 0.77 0.99; H 0.81 2.42 -1.52; N 1.68 -0.96 -2.27; N -0.90 1.34 2.54; Si -2.78 1.54 -0.63; B 0.81 -3.15 -0.23; H 0.99 -1.10 -3.01; Si 2.38 0.67 -2.28; Si -1.23 -2.76 1.49; C -1.83 -1.21 2.71"}, "highest_top": {"distance_from_the_lowest_site_Å": 9.0, "film's_bonds_changed_since_then": {"broken": {"B–N": 1}, "made": {"Si–N": 1, "B–N": 1}}, "neighbours_Å": "N 2.24, N 2.51, N 2.68, N 2.95", "guest's_Bader_charge_e": 2.15, "cell's_moment_μB": 0, "lowest_empty_level": {"over_the_film's_valence_edge_eV": 1.08, "share_on_the_guest": 0.87}, "film's_strain_energy_eV": 2.6, "atoms_within_3.6_Å_of_the_guest_xyz": "N 1.49 -0.15 1.66; N -0.88 0.82 -2.20; N 2.05 -1.63 -0.54; B -1.70 -0.40 -2.24; N -2.64 -0.63 -1.17; H -2.91 0.14 -0.56; H 2.51 -1.19 -1.35; Si 2.71 -1.25 1.14; Si 1.57 1.03 2.89; B -1.98 1.89 -2.12; N 0.50 2.37 2.58; N -1.66 2.93 -1.18"}, "hops": [{"top_eV": 2.2, "neighbours_at_the_top_Å": "N 2.29, N 2.44, N 2.54, N 2.56, N 2.58, B 2.59, N 3.08, N 3.37", "next_site_eV": 0.86, "neighbours_there_Å": "N 2.27, N 2.56, H 2.58, N 2.59, N 2.61, N 2.66, B 2.69, N 2.71, N 2.77", "guest_moves_Å": 3.0, "film's_largest_move_Å": 1.2, "lesser_sites_passed": 1}, {"top_eV": 1.3, "neighbours_at_the_top_Å": "N 2.25, H 2.48, N 2.60, N 2.62, N 2.69, N 2.71, B 2.71, N 2.79", "next_site_eV": 1.08, "neighbours_there_Å": "N 2.34, N 2.48, N 2.61, N 2.62, N 2.67, N 2.69, N 2.74, B 2.75, N 2.85, N 2.86", "guest_moves_Å": 0.2, "film's_largest_move_Å": 1.4}, {"top_eV": 1.58, "neighbours_at_the_top_Å": "N 2.24, N 2.40, N 2.47, N 2.57, N 2.70, N 2.97", "next_site_eV": 0.11, "neighbours_there_Å": "N 2.35, N 2.48, N 2.54, N 2.60, N 2.65, N 2.85, N 3.06", "guest_moves_Å": 3.1, "film's_largest_move_Å": 1.0, "lesser_sites_passed": 1}, {"top_eV": 2.29, "neighbours_at_the_top_Å": "H 2.11, N 2.36, N 2.46, N 2.48, N 2.63, N 2.78", "next_site_eV": 0.66, "neighbours_there_Å": "N 2.39, N 2.40, N 2.55, N 2.56, N 2.56, N 2.82", "guest_moves_Å": 0.2, "film's_largest_move_Å": 2.6}, {"top_eV": 1.36, "top_is": "the highest point of a pull or a band, as no saddle converged", "neighbours_at_the_top_Å": "N 2.40, N 2.47, N 2.50, B 2.78, N 2.80, N 2.98", "next_site_eV": 1.02, "neighbours_there_Å": "N 2.44, N 2.50, N 2.52, N 2.73, N 2.88, B 2.92, N 3.04", "guest_moves_Å": 1.9, "film's_largest_move_Å": 0.8, "lesser_sites_passed": 3}, {"top_eV": 2.43, "neighbours_at_the_top_Å": "N 2.24, N 2.51, N 2.68, N 2.95", "next_site_eV": 1.25, "neighbours_there_Å": "N 2.49, N 2.56, N 2.72, N 2.83, N 3.06, N 3.10", "guest_moves_Å": 4.5, "film's_largest_move_Å": 1.7}], "film's_bonds_changed_at_the_end": {"broken": {"B–N": 1}, "made": {"Si–N": 1, "B–N": 1}}, "lasting_change_in_the_film_eV": 0.0}}, "cell 3": {"search": "8 paths that a learned potential proposed, 893 pulls (281 of them drawing together atoms of the film that had lost a bond) and 17 bands met 236 sites and 77 converged saddles, in 34,531 force calls, of which the last 14,348 gained little or nothing.", "barrier_eV": {"r²SCAN": 4.06, "r²SCAN+rVV10": 4.04, "PBEsol": 4.08, "HSE06": 4.46, "DD-PBE0": 4.51}, "r²SCAN": {"lowest_site": {"film's_bonds_changed": {"broken": {"B–N": 1, "N–H": 1}, "made": {"B–H": 1}}, "neighbours_Å": "H 2.35, N 2.42, N 2.49, N 2.62, N 2.67, N 2.73", "guest's_Bader_charge_e": 2.11, "cell's_moment_μB": 0, "film's_strain_energy_eV": 4.58, "atoms_within_3.6_Å_of_the_guest_xyz": "H 0.84 -2.01 -0.88; N 1.55 1.78 0.53; N -2.28 -0.50 -0.89; N -1.38 0.60 2.15; N -1.13 -2.41 0.20; N 2.58 -0.77 0.44; B -1.84 -1.85 -0.96; H -1.05 -0.23 2.65; B 0.34 -2.90 -0.17; B -2.73 0.27 1.62; Si 3.03 1.04 0.27; B 2.27 -1.83 1.50; C 1.23 -3.01 1.28"}, "highest_top": {"distance_from_the_lowest_site_Å": 5.4, "film's_bonds_changed_since_then": {"broken": {"Si–N": 2, "B–C": 1, "B–H": 1, "N–H": 1}, "made": {"Si–Si": 1, "B–N": 1, "N–H": 1}}, "neighbours_Å": "N 2.39, N 2.48, N 2.58, N 2.73, H 2.89, N 3.00", "cell's_moment_μB": 0.0, "guest's_Hirshfeld_moment_μB": 0.02, "film's_strain_energy_eV": 7.67, "atoms_within_3.6_Å_of_the_guest_xyz": "N 0.27 -2.37 -0.09; N 0.53 -0.59 -2.35; N -1.91 -1.56 0.77; N -0.91 0.25 2.56; B -1.14 -2.56 -0.08; H 2.68 -0.36 1.01; N 2.86 -0.90 0.17; N -1.93 0.45 -2.26; Si -1.62 -1.32 2.48; B 1.30 -1.63 -2.61; Si -1.03 -0.73 -3.13; N -3.07 1.46 -0.11; B -3.30 -1.17 0.50; H -2.23 1.38 2.38"}, "hops": [{"top_eV": 3.13, "neighbours_at_the_top_Å": "N 2.38, N 2.46, N 2.66, N 2.85, H 2.98", "next_site_eV": 1.34, "neighbours_there_Å": "N 2.44, N 2.47, N 2.62, N 2.64, Si 2.73, N 3.21", "guest_moves_Å": 1.5, "film's_largest_move_Å": 1.5}, {"top_eV": 3.08, "neighbours_at_the_top_Å": "H 2.33, N 2.41, N 2.44, N 2.62, N 2.85, Si 2.98, N 3.31", "next_site_eV": 0.98, "neighbours_there_Å": "H 2.32, N 2.36, N 2.56, N 2.57, N 2.66, N 2.70", "guest_moves_Å": 1.5, "film's_largest_move_Å": 2.3, "lesser_sites_passed": 1}, {"top_eV": 4.01, "neighbours_at_the_top_Å": "N 2.34, N 2.60, H 2.61, N 2.61, N 2.70, N 2.76", "next_site_eV": 2.07, "neighbours_there_Å": "N 2.25, N 2.56, N 2.64, N 2.77, N 2.85", "guest_moves_Å": 5.1, "film's_largest_move_Å": 2.7, "lesser_sites_passed": 5}, {"top_eV": 4.06, "neighbours_at_the_top_Å": "N 2.39, N 2.48, N 2.58, N 2.73, H 2.89, N 3.00", "next_site_eV": 1.6, "neighbours_there_Å": "N 2.31, N 2.40, N 2.69, N 2.74, N 2.82, N 3.15", "guest_moves_Å": 1.2, "film's_largest_move_Å": 1.7, "lesser_sites_passed": 5}, {"top_eV": 3.75, "neighbours_at_the_top_Å": "N 2.23, N 2.77, N 2.93, N 3.01", "next_site_eV": 1.38, "neighbours_there_Å": "N 2.50, N 2.59, N 2.63, B 2.70, C 2.71, N 2.83", "guest_moves_Å": 4.4, "film's_largest_move_Å": 1.5}, {"top_eV": 3.47, "neighbours_at_the_top_Å": "N 2.15, N 2.48, N 2.57, N 2.62, N 2.87", "next_site_eV": 3.43, "neighbours_there_Å": "N 2.18, N 2.44, N 2.62, N 2.66, H 2.68, N 3.10", "guest_moves_Å": 3.4, "film's_largest_move_Å": 1.5, "lesser_sites_passed": 2}], "film's_bonds_changed_at_the_end": {"broken": {"Si–N": 3, "B–C": 1, "B–H": 1}, "made": {"Si–Si": 1, "Si–N": 1, "N–H": 1}}, "lasting_change_in_the_film_eV": 1.41}}}, "doubts": ["Some of these results are doubtful; see the notes after them."], "notes_on_the_results": {"doubts": ["At the lowest site in cell 1, the guest binds to or undoes a flaw of the cell's own (B with 2 bonds, C with 3 bonds, Si with 3 bonds), which may hold some of the charge, and may be rarer in a real film.", "At the lowest site in cell 2, the guest binds to or undoes a flaw of the cell's own (N with 2 bonds), which may hold some of the charge, and may be rarer in a real film.", "At the highest top in cell 3, in r²SCAN, r²SCAN+rVV10, PBEsol and HSE06, a hole lies in the film, or in a new bond between its anions.", "At the highest top in cell 3, the state in r²SCAN+rVV10 and PBEsol has a moment of about 2 μB, but the structure was found with 0.", "At the highest top in cell 3, the state in r²SCAN, HSE06 and DD-PBE0 has opposite spins on different atoms, but the structure was found without spin.", "In cell 3 the single points put the barrier far from the search's own, so an electronic state probably differs.", "At the lowest site in cell 3, the guest binds to or undoes a flaw of the cell's own (B with 4 bonds), which may hold some of the charge, and may be rarer in a real film.", "In cell 3 the guest leaves the film damaged, so a lower way probably exists, which may be a collective one.", "In the single step over the highest top in cell 3, one of the film's atoms moves 1.7 Å, and the guest only 0.4 Å. That may be what frees the guest, or a lower chain may avoid it."]}, "run_times": ["further relaxations at one charge, in r²SCAN at the searches' cutoff, in our DFT code, 3 runs (125 atoms): 1,027 to 2,580 s each on 8 vCPUs (AMD EPYC, Intel Xeon).", "a stretch of the search for hops, in r²SCAN at the searches' cutoff, in our DFT code, 3 runs (125 atoms): 5,370 to 6,374 s each on 8 vCPUs (AMD EPYC).", "searches for saddles and their ends with a learned potential, and not DFT, 6 runs (125 atoms): 273 to 639 s each on one shared H100.", "saddles from proposed paths, in r²SCAN at the searches' cutoff, in our DFT code, 3 runs (125 atoms): 7,742 to 9,021 s each on 8 vCPUs (Intel Xeon).", "a stretch of the search for hops, in r²SCAN at the searches' cutoff, in our DFT code, 12 runs (125 atoms): 2,680 to 8,158 s each on 16 vCPUs (AMD EPYC, Intel Xeon, Intel Xeon 6975P-C).", "bands that could complete a lower chain, in r²SCAN at the searches' cutoff, in our DFT code, 3 runs (125 atoms): 53 to 70 s each on one H100.", "single points in r²SCAN, with the search for lower states, in our DFT code, 12 runs (124 to 125 atoms): 141 to 1,616 s each on 8 vCPUs (AMD EPYC, AMD EPYC 9755, Intel Xeon).", "single points in r²SCAN, then r²SCAN+rVV10, then PBEsol, with the search for lower states, in our DFT code, 8 runs (125 atoms): 110 to 1,284 s each on 8 vCPUs (AMD EPYC, Intel Xeon).", "single points in HSE06, then DD-PBE0, with the search for lower states, in our DFT code, 7 runs (125 atoms): 31 to 56 s each on one H100.", "relaxations of the film with the guest taken out, in r²SCAN at the searches' cutoff, in our DFT code, 3 runs (124 atoms): 476 to 1,013 s each on 4 vCPUs (Intel Xeon).", "a stretch of the search for hops, in r²SCAN at the searches' cutoff, in our DFT code (125 atoms): 2,383 s on one H100.", "single points in HSE06, then DD-PBE0, with the search for lower states, in our DFT code (125 atoms): 356 s on 16 vCPUs (AMD EPYC)."]}